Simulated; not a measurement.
{"material": "Mo₃Si on O-terminated diamond(111)", "family": "contacts to diamond", "design": {"semiconductor": "diamond", "face": "(111)", "contact": "Mo3Si", "termination": "O"}, "name": "Mo₃Si on O-terminated diamond(111)", "semiconductor": "diamond", "semiconductor_face": "(111)", "contact": "Mo3Si", "contact_structure": "A15", "contact_space_group": "Pm-3n", "spin": "none, so any magnetic order is left out", "terminating_element": "O", "segregated_element": null, "method": "Periodic cells of alternating semiconductor and contact, each with two interfaces and its own orientation of the contact, which takes the strain. The learned potential PET-MAD chose each cell's endings and arrangement. Our DFT code then relaxed all but the semiconductor's middle in r²SCAN (PAW, 480 eV). A barrier joins r²SCAN's Fermi level to the bulk's HSE06 band edges through the electrostatic potential in that middle, with spin–orbit coupling in the valence edge. It and the interface energy are means of the cell's two interfaces. The interface energy is against the bulk semiconductor and the strained contact, whose strain energy is the learned potential's, at the chemical potentials given, which are in the middle of any range that is left free, and against the pure element for any added atoms. That with no reservoir has each cell at the potentials that favour it least, of those that the two crystals allow. A relaxation has settled once its forces are under 0.12 eV/Å and the next step promises under 0.03 eV, or once they are under 0.35 eV/Å and two steps have gained under 0.03 eV.", "check_against_measurements": {"summary": "This method failed its comparison with measurements on such contacts. Against published hole barriers of 38 contacts on bare or terminated diamond, it was 0.62 eV off (root mean square), and 0.31 eV too high on average. The difference between two contacts or terminations was 0.66 eV off, which ties with the 0.67 eV of predicting none. Compounds and interface energies are unchecked. That comparison came before terminated faces were made to keep their order, and a rerun of most of those cases was no better. The calculated gap is 5.30 eV, against a measured 5.47 (as quoted by Baumann and Nemanich, Journal of Applied Physics 83, 2072, 1998). So these values are this method's, and aren't known to be a real contact's.", "properties": {}}, "notes": ["the interface energy includes the added atoms' binding, against their own gas or crystal, so it can be negative", "every interface is clean and at 0 K; the search lets the outer 3 to 4 Å of each crystal mix, which for a reactive metal can take up most or all of the contact, as that may be only 11 Å thick", "the search is short and can miss the lowest arrangement, and the barriers have no image lowering or band bending", "the k-mesh is shifted to leave out the zone's centre, so states at a band's very edge aren't sampled; a negative barrier means that the Fermi level lies in the band, and its size is rough", "VASP supplied the band edges' small steps from the k-mesh to the true extrema, and the spin–orbit shift", "each face has one terminating atom for each of its outer atoms, and the search favoured arrangements that keep that layer on it under the contact"], "electron_barrier_eV": 3.4, "hole_barrier_eV": 1.9, "hse06_band_gap_eV": 5.3, "interface_energy_J_per_m2": -3.69, "interface_energy_with_no_reservoir_J_per_m2": -3.55, "values_are": "means over the cells", "cells_without_a_result": 0, "barrier_standard_error_eV": 0.37, "barrier_standard_error_is": "from the 0.52 eV by which such a contact's cells usually scatter", "chemical_potentials_against_the_elements_eV": {"C": 0.0, "Mo": -0.22, "Si": -0.66}, "cells": [{"contact_face": "(111)", "contact_strains_percent": [-3.6, -3.6], "area_angstrom2": 38.4, "formula": "C140Mo24O14Si9", "electron_barrier_eV": 3.39, "hole_barrier_eV": 1.9, "interface_energy_J_per_m2": -3.67, "k_mesh": [6, 6, 1], "largest_force_eV_per_angstrom": 0.237, "relaxation_settled": true, "thickest_mixed_layer_angstrom": 0.0, "contact_atoms": 33, "contact_atoms_over_3.6_angstrom_from_the_semiconductors": 25, "structure_from_the_learned_potential": {"lattice_angstrom": [[-1.259, 6.541, 0.0], [-5.035, -4.361, 0.0], [1.261, -2.182, 35.212]], "species": ["Si", "Mo", "Mo", "Mo", "Si", "Mo", "Mo", "Mo", "Si", "O", "O", "O", "O", "O", "O", "O", "C", "C", "C", "C", "C", "C", "C", "C", "C", "C", "C", "C", "C", "C", "C", "C", "C", "C", "C", "C", "C", "C", "C", "C", "C", "C", "C", "C", "C", "C", "C", "C", "C", "C", "C", "C", "C", "C", "C", "C", "C", "C", "C", "C", "C", "C", "C", "C", "C", "C", "C", "C", "C", "C", "C", "C", "C", "C", "C", "C", "C", "C", "C", "C", "C", "C", "C", "C", "C", "C", "C", "C", "C", "C", "C", "C", "C", "C", "C", "C", "C", "C", "C", "C", "C", "C", "C", "C", "C", "C", "C", "C", "C", "C", "C", "C", "C", "C", "C", "C", "C", "C", "C", "C", "C", "C", "C", "C", "C", "C", "C", "C", "C", "C", "C", "C", "C", "C", "C", "C", "C", "C", "C", "C", "C", "C", "C", "C", "C", "C", "C", "C", "C", "C", "C", "C", "C", "C", "C", "C", "O", "O", "O", "O", "O", "O", "O", "Si", "Mo", "Mo", "Mo", "Si", "Mo", "Mo", "Mo", "Si", "Mo", "Mo", "Mo", "Si", "Mo", "Mo", "Mo", "Si", "Mo", "Mo", "Mo", "Si", "Mo", "Mo", "Mo"], "cartesian_positions_angstrom": [[-2.517, 0.006, -15.652], [-0.295, 1.193, -15.013], [-3.862, 4.029, -15.016], [-4.662, 1.33, -15.016], [-1.265, 3.638, -14.511], [-1.224, -0.87, -13.383], [-3.926, -0.678, -13.379], [-2.409, 1.562, -13.382], [-5.042, 2.906, -12.851], [-2.517, 0.0, -11.962], [-5.045, -0.011, -11.915], [-1.268, 2.193, -11.921], [-6.258, 2.184, -11.901], [-3.802, 2.221, -11.904], [-3.804, -2.22, -11.902], [-2.506, 4.361, -11.926], [-5.032, -0.012, -10.544], [-1.278, 2.179, -10.55], [-2.515, 4.376, -10.555], [-2.526, -0.001, -10.52], [-6.297, 2.175, -10.487], [-3.779, 2.194, -10.489], [-3.792, -2.187, -10.487], [-2.521, -1.453, -10.021], [-2.519, 2.921, -10.009], [-1.271, 0.726, -10.015], [-3.779, 0.729, -10.016], [-5.049, -1.458, -10.008], [-1.258, 5.081, -10.007], [-5.044, 2.903, -9.976], [-2.521, 2.908, -8.467], [-2.515, -1.452, -8.472], [-5.04, -1.454, -8.472], [-1.256, 0.722, -8.469], [-1.257, 5.081, -8.466], [-3.772, 0.721, -8.47], [-5.036, 2.904, -8.446], [-3.778, -0.733, -7.954], [-1.259, 3.629, -7.95], [-5.033, 1.445, -7.951], [-2.514, 1.45, -7.956], [-1.257, -0.729, -7.947], [-3.777, 3.635, -7.946], [-5.037, -2.902, -7.949], [-5.031, 1.443, -6.414], [-1.255, 3.625, -6.412], [-3.78, -0.739, -6.414], [-2.513, 1.443, -6.417], [-3.77, 3.628, -6.41], [-1.25, -0.737, -6.412], [-5.035, -2.92, -6.413], [-6.289, 2.17, -5.898], [-1.256, 2.17, -5.9], [-5.035, -0.009, -5.897], [-3.772, 2.172, -5.893], [-2.511, 4.353, -5.898], [-3.774, -2.194, -5.9], [-2.515, -0.014, -5.904], [-1.258, 6.537, -4.359], [-5.031, -0.009, -4.358], [-1.261, 2.174, -4.36], [-3.772, -2.19, -4.362], [-3.775, 2.175, -4.352], [-2.515, 4.357, -4.358], [-2.516, -0.005, -4.362], [-5.033, -1.464, -3.849], [-1.255, 5.082, -3.848], [-3.774, 0.722, -3.847], [-5.036, 2.9, -3.846], [-1.258, 0.721, -3.847], [-2.516, 2.903, -3.847], [-2.517, -1.458, -3.85], [-5.036, -1.454, -2.313], [-1.259, 5.088, -2.313], [-3.777, 0.727, -2.313], [-5.036, 2.907, -2.313], [-1.259, 0.727, -2.313], [-2.518, 2.907, -2.313], [-2.518, -1.454, -2.313], [-3.777, -0.727, -1.799], [-5.036, 1.454, -1.799], [-2.518, 1.454, -1.799], [-3.777, 3.634, -1.799], [-5.036, -2.907, -1.799], [-1.259, 3.634, -1.799], [-1.259, -0.727, -1.799], [-3.777, -0.727, -0.257], [-5.036, 1.454, -0.257], [-2.518, 1.454, -0.257], [-3.777, 3.634, -0.257], [-5.036, -2.907, -0.257], [-1.259, 3.634, -0.257], [-1.259, -0.727, -0.257], [-2.518, 0.0, 0.257], [-3.777, 2.18, 0.257], [-1.259, 2.18, 0.257], [-2.518, 4.361, 0.257], [-3.777, -2.18, 0.257], [-5.036, 0.0, 0.257], [-1.259, 6.541, 0.257], [-2.518, 0.0, 1.799], [-3.777, 2.18, 1.799], [-1.259, 2.18, 1.799], [-2.518, 4.361, 1.799], [-3.777, -2.18, 1.799], [-5.036, 0.0, 1.799], [-1.259, 6.541, 1.799], [-1.259, 0.727, 2.313], [-2.518, 2.907, 2.313], [-5.036, -1.454, 2.313], [-1.259, 5.088, 2.313], [-2.518, -1.454, 2.313], [-3.777, 0.727, 2.313], [-5.036, 2.907, 2.313], [-1.261, 0.726, 3.849], [-2.517, 2.909, 3.845], [-5.034, -1.453, 3.849], [-1.258, 5.089, 3.846], [-2.519, -1.455, 3.847], [-3.781, 0.728, 3.848], [-5.035, 2.907, 3.847], [-1.26, -0.728, 4.362], [-3.775, -0.726, 4.365], [-5.036, -2.909, 4.358], [-1.258, 3.636, 4.359], [-3.778, 3.632, 4.364], [-2.52, 1.456, 4.358], [-5.038, 1.455, 4.364], [-1.25, -0.725, 5.903], [-3.77, -0.725, 5.905], [-5.03, -2.907, 5.898], [-3.771, 3.633, 5.905], [-1.249, 3.634, 5.898], [-2.51, 1.452, 5.901], [-5.028, 1.454, 5.905], [-2.509, 4.36, 6.408], [-5.026, 0.002, 6.42], [-3.773, -2.182, 6.422], [-3.768, 2.178, 6.421], [0.006, 0.004, 6.421], [-1.249, 2.182, 6.42], [-2.513, 0.0, 6.42], [-2.521, 4.361, 7.933], [-3.78, -2.191, 7.96], [-5.039, 0.002, 7.963], [-1.252, 2.18, 7.957], [-0.005, 0.004, 7.959], [-3.771, 2.175, 7.962], [-2.52, -0.003, 7.962], [-2.523, -1.465, 8.447], [-1.268, 5.094, 8.447], [-2.506, 2.909, 8.445], [-3.778, 0.723, 8.468], [-5.024, -1.451, 8.499], [-5.037, 2.89, 8.497], [-1.266, 0.734, 8.499], [-2.498, -1.487, 9.863], [-1.303, 5.081, 9.864], [-2.497, 2.946, 9.863], [-5.031, -1.464, 9.872], [-5.038, 2.906, 9.869], [-1.252, 0.731, 9.873], [-3.775, 0.721, 9.913], [-2.523, 4.363, 10.806], [-3.893, -0.832, 11.336], [-5.068, 1.606, 11.335], [-2.372, 1.408, 11.335], [-5.038, -2.906, 12.473], [-3.693, 3.25, 12.974], [-1.636, -0.605, 12.975], [-0.962, 3.902, 12.977], [-3.775, 0.73, 13.606], [-5.989, 1.969, 14.41], [-3.749, -1.806, 14.412], [-1.597, 2.023, 14.412], [-2.518, 4.364, 15.165], [-4.095, 2.367, 15.85], [-2.199, 0.183, 15.85], [-5.04, -0.364, 15.852], [-5.036, -2.903, 16.585], [-2.204, 2.722, 17.322], [-1.258, 5.459, 17.324], [-2.838, -1.633, 17.324], [-3.777, 0.73, 18.008], [-5.344, -1.241, 18.76], [-4.702, 3.07, 18.762], [-1.291, 0.36, 18.762]]}, "structure_relaxed_in_r2scan": {"lattice_angstrom": [[-1.259, 6.541, 0.0], [-5.035, -4.361, 0.0], [1.186, -2.178, 35.326]], "species": ["Si", "Mo", "Mo", "Mo", "Si", "Mo", "Mo", "Mo", "Si", "O", "O", "O", "O", "O", "O", "O", "C", "C", "C", "C", "C", "C", "C", "C", "C", "C", "C", "C", "C", "C", "C", "C", "C", "C", "C", "C", "C", "C", "C", "C", "C", "C", "C", "C", "C", "C", "C", "C", "C", "C", "C", "C", "C", "C", "C", "C", "C", "C", "C", "C", "C", "C", "C", "C", "C", "C", "C", "C", "C", "C", "C", "C", "C", "C", "C", "C", "C", "C", "C", "C", "C", "C", "C", "C", "C", "C", "C", "C", "C", "C", "C", "C", "C", "C", "C", "C", "C", "C", "C", "C", "C", "C", "C", "C", "C", "C", "C", "C", "C", "C", "C", "C", "C", "C", "C", "C", "C", "C", "C", "C", "C", "C", "C", "C", "C", "C", "C", "C", "C", "C", "C", "C", "C", "C", "C", "C", "C", "C", "C", "C", "C", "C", "C", "C", "C", "C", "C", "C", "C", "C", "C", "C", "C", "C", "C", "C", "O", "O", "O", "O", "O", "O", "O", "Si", "Mo", "Mo", "Mo", "Si", "Mo", "Mo", "Mo", "Si", "Mo", "Mo", "Mo", "Si", "Mo", "Mo", "Mo", "Si", "Mo", "Mo", "Mo", "Si", "Mo", "Mo", "Mo"], "cartesian_positions_angstrom": [[-2.459, 0.003, -15.719], [-0.245, 1.176, -15.043], [-3.822, 4.045, -15.08], [-4.631, 1.302, -15.083], [-1.254, 3.62, -14.534], [-1.239, -0.884, -13.422], [-3.917, -0.639, -13.408], [-2.43, 1.556, -13.422], [-5.057, 2.915, -12.868], [-2.511, -0.001, -11.981], [-5.034, -0.023, -11.93], [-1.287, 2.191, -11.933], [-6.248, 2.184, -11.92], [-3.816, 2.224, -11.93], [-3.799, -2.225, -11.923], [-2.496, 4.374, -11.928], [-5.027, -0.015, -10.563], [-1.279, 2.179, -10.569], [-2.511, 4.38, -10.565], [-2.522, -0.0, -10.541], [-6.286, 2.176, -10.513], [-3.781, 2.192, -10.518], [-3.786, -2.188, -10.515], [-2.522, -1.451, -10.029], [-2.521, 2.914, -10.028], [-1.263, 0.723, -10.034], [-3.777, 0.728, -10.031], [-5.04, -1.459, -10.023], [-1.253, 5.087, -10.021], [-5.036, 2.906, -9.998], [-2.517, 2.91, -8.485], [-2.516, -1.449, -8.48], [-5.041, -1.458, -8.481], [-1.262, 0.73, -8.486], [-1.257, 5.085, -8.48], [-3.777, 0.727, -8.482], [-5.037, 2.907, -8.469], [-3.778, -0.727, -7.969], [-1.259, 3.633, -7.967], [-5.036, 1.452, -7.962], [-2.519, 1.454, -7.969], [-1.257, -0.722, -7.967], [-3.775, 3.635, -7.968], [-5.038, -2.909, -7.961], [-5.035, 1.453, -6.422], [-1.26, 3.634, -6.426], [-3.778, -0.726, -6.426], [-2.519, 1.454, -6.426], [-3.774, 3.637, -6.428], [-1.259, -0.729, -6.424], [-5.036, -2.903, -6.421], [-6.295, 2.182, -5.913], [-1.261, 2.181, -5.91], [-5.036, -0.001, -5.911], [-3.775, 2.183, -5.911], [-2.517, 4.36, -5.908], [-3.773, -2.179, -5.911], [-2.517, -0.001, -5.912], [-1.259, 6.544, -4.371], [-5.04, -0.001, -4.37], [-1.259, 2.182, -4.369], [-3.776, -2.182, -4.369], [-3.776, 2.177, -4.369], [-2.518, 4.361, -4.367], [-2.518, 0.002, -4.369], [-5.034, -1.454, -3.854], [-1.26, 5.091, -3.854], [-3.78, 0.724, -3.854], [-5.034, 2.905, -3.854], [-1.258, 0.728, -3.855], [-2.518, 2.906, -3.854], [-2.518, -1.453, -3.855], [-5.036, -1.454, -2.313], [-1.259, 5.088, -2.313], [-3.777, 0.727, -2.313], [-5.036, 2.907, -2.313], [-1.259, 0.727, -2.313], [-2.518, 2.907, -2.313], [-2.518, -1.454, -2.313], [-3.777, -0.727, -1.799], [-5.036, 1.454, -1.799], [-2.518, 1.454, -1.799], [-3.777, 3.634, -1.799], [-5.036, -2.907, -1.799], [-1.259, 3.634, -1.799], [-1.259, -0.727, -1.799], [-3.777, -0.727, -0.257], [-5.036, 1.454, -0.257], [-2.518, 1.454, -0.257], [-3.777, 3.634, -0.257], [-5.036, -2.907, -0.257], [-1.259, 3.634, -0.257], [-1.259, -0.727, -0.257], [-2.518, 0.0, 0.257], [-3.777, 2.18, 0.257], [-1.259, 2.18, 0.257], [-2.518, 4.361, 0.257], [-3.777, -2.18, 0.257], [-5.036, 0.0, 0.257], [-1.259, 6.541, 0.257], [-2.518, 0.0, 1.799], [-3.777, 2.18, 1.799], [-1.259, 2.18, 1.799], [-2.518, 4.361, 1.799], [-3.777, -2.18, 1.799], [-5.036, 0.0, 1.799], [-1.259, 6.541, 1.799], [-1.259, 0.727, 2.313], [-2.518, 2.907, 2.313], [-5.036, -1.454, 2.313], [-1.259, 5.088, 2.313], [-2.518, -1.454, 2.313], [-3.777, 0.727, 2.313], [-5.036, 2.907, 2.313], [-1.258, 0.726, 3.854], [-2.516, 2.908, 3.855], [-5.034, -1.453, 3.854], [-1.259, 5.089, 3.855], [-2.519, -1.454, 3.855], [-3.776, 0.726, 3.855], [-5.034, 2.908, 3.854], [-1.26, -0.726, 4.369], [-3.777, -0.727, 4.372], [-5.034, -2.907, 4.366], [-1.255, 3.635, 4.368], [-3.776, 3.632, 4.369], [-2.516, 1.453, 4.367], [-5.034, 1.454, 4.368], [-1.26, -0.725, 5.91], [-3.777, -0.728, 5.914], [-5.034, -2.907, 5.908], [-3.777, 3.632, 5.909], [-1.257, 3.634, 5.908], [-2.516, 1.453, 5.91], [-5.037, 1.455, 5.911], [-2.517, 4.36, 6.412], [-5.034, 0.002, 6.425], [-3.776, -2.185, 6.428], [-3.775, 2.176, 6.426], [-0.004, 0.003, 6.427], [-1.254, 2.182, 6.425], [-2.52, 0.001, 6.428], [-2.518, 4.36, 7.941], [-3.775, -2.187, 7.971], [-5.037, 0.003, 7.974], [-1.254, 2.185, 7.967], [-0.005, 0.002, 7.968], [-3.772, 2.177, 7.974], [-2.52, -0.003, 7.978], [-2.515, -1.467, 8.464], [-1.27, 5.093, 8.458], [-2.508, 2.913, 8.46], [-3.778, 0.725, 8.484], [-5.016, -1.451, 8.514], [-5.04, 2.889, 8.51], [-1.269, 0.74, 8.506], [-2.478, -1.498, 9.876], [-1.309, 5.084, 9.865], [-2.496, 2.952, 9.868], [-5.006, -1.466, 9.878], [-5.057, 2.893, 9.873], [-1.263, 0.749, 9.873], [-3.783, 0.726, 9.925], [-2.498, 4.352, 10.814], [-3.865, -0.83, 11.367], [-5.057, 1.608, 11.366], [-2.378, 1.365, 11.354], [-5.039, -2.895, 12.479], [-3.73, 3.222, 13.024], [-1.662, -0.577, 13.028], [-1.012, 3.91, 12.989], [-3.833, 0.722, 13.664], [-6.03, 2.004, 14.485], [-3.781, -1.805, 14.432], [-1.625, 2.019, 14.448], [-2.545, 4.36, 15.2], [-4.12, 2.368, 15.865], [-2.225, 0.179, 15.902], [-5.076, -0.362, 15.908], [-5.071, -2.907, 16.636], [-2.245, 2.72, 17.406], [-1.289, 5.45, 17.363], [-2.881, -1.632, 17.369], [-3.82, 0.728, 18.072], [-5.37, -1.277, 18.786], [-4.74, 3.069, 18.824], [-1.325, 0.352, 18.839]]}}, {"contact_face": "(111)", "contact_strains_percent": [-3.6, -3.6], "area_angstrom2": 38.4, "formula": "C140Mo24O14Si9", "electron_barrier_eV": 3.41, "hole_barrier_eV": 1.89, "interface_energy_J_per_m2": -3.7, "k_mesh": [6, 6, 1], "largest_force_eV_per_angstrom": 0.28, "relaxation_settled": true, "thickest_mixed_layer_angstrom": 0.0, "contact_atoms": 33, "contact_atoms_over_3.6_angstrom_from_the_semiconductors": 25, "structure_from_the_learned_potential": {"lattice_angstrom": [[-1.259, 6.541, 0.0], [-5.035, -4.361, 0.0], [1.389, 0.774, 35.237]], "species": ["Si", "Mo", "Mo", "Mo", "Si", "Mo", "Mo", "Mo", "Si", "O", "O", "O", "O", "O", "O", "O", "C", "C", "C", "C", "C", "C", "C", "C", "C", "C", "C", "C", "C", "C", "C", "C", "C", "C", "C", "C", "C", "C", "C", "C", "C", "C", "C", "C", "C", "C", "C", "C", "C", "C", "C", "C", "C", "C", "C", "C", "C", "C", "C", "C", "C", "C", "C", "C", "C", "C", "C", "C", "C", "C", "C", "C", "C", "C", "C", "C", "C", "C", "C", "C", "C", "C", "C", "C", "C", "C", "C", "C", "C", "C", "C", "C", "C", "C", "C", "C", "C", "C", "C", "C", "C", "C", "C", "C", "C", "C", "C", "C", "C", "C", "C", "C", "C", "C", "C", "C", "C", "C", "C", "C", "C", "C", "C", "C", "C", "C", "C", "C", "C", "C", "C", "C", "C", "C", "C", "C", "C", "C", "C", "C", "C", "C", "C", "C", "C", "C", "C", "C", "C", "C", "C", "C", "C", "C", "C", "C", "O", "O", "O", "O", "O", "O", "O", "Si", "Mo", "Mo", "Mo", "Si", "Mo", "Mo", "Mo", "Si", "Mo", "Mo", "Mo", "Si", "Mo", "Mo", "Mo", "Si", "Mo", "Mo", "Mo", "Si", "Mo", "Mo", "Mo"], "cartesian_positions_angstrom": [[-1.374, 0.677, -15.685], [-3.588, -0.482, -15.021], [-1.323, 3.144, -15.02], [-5.521, 1.55, -15.01], [-3.866, 3.624, -14.544], [-1.363, -0.828, -13.443], [-2.9, 1.423, -13.421], [-4.848, -2.902, -13.394], [-1.085, 3.71, -12.758], [-0.019, -0.013, -11.975], [-2.516, 0.012, -11.964], [-3.743, -2.172, -11.951], [-3.807, 2.203, -11.928], [-2.468, 4.3, -11.917], [-1.26, 2.211, -11.898], [-4.967, 0.035, -11.878], [-3.769, -2.19, -10.569], [-0.004, 0.007, -10.556], [-2.506, 0.004, -10.552], [-3.774, 2.174, -10.552], [-2.502, 4.363, -10.504], [-5.017, 0.004, -10.494], [-1.249, 2.184, -10.472], [-2.51, -1.453, -10.037], [-5.031, 2.905, -10.034], [-1.252, 0.725, -10.009], [-3.762, 0.729, -10.007], [-1.248, 5.097, -10.0], [-2.517, 2.907, -9.994], [-5.016, -1.455, -9.99], [-5.033, 2.906, -8.48], [-2.511, -1.45, -8.48], [-3.767, 0.73, -8.468], [-1.252, 5.092, -8.464], [-5.024, -1.455, -8.455], [-2.513, 2.908, -8.459], [-1.255, 0.724, -8.462], [-5.03, 1.455, -7.955], [-1.25, -0.727, -7.954], [-3.773, 3.637, -7.958], [-3.764, -0.723, -7.953], [-1.252, 3.637, -7.949], [-5.029, -2.91, -7.953], [-2.513, 1.453, -7.952], [-1.254, -0.727, -6.416], [-5.028, 1.458, -6.416], [-3.769, -0.726, -6.413], [-1.254, 3.635, -6.413], [-3.774, 3.638, -6.414], [-5.029, -2.907, -6.413], [-2.511, 1.455, -6.414], [-3.772, -2.178, -5.899], [-6.288, 2.181, -5.902], [-3.77, 2.183, -5.903], [-5.029, 0.003, -5.902], [-2.511, 4.363, -5.901], [-1.253, 2.18, -5.9], [-2.509, 0.002, -5.899], [-3.773, -2.179, -4.361], [-2.51, 4.361, -4.362], [-5.03, -0.0, -4.362], [-5.032, -4.359, -4.363], [-3.771, 2.179, -4.364], [-1.252, 2.179, -4.363], [-2.512, 0.002, -4.36], [-5.031, -1.453, -3.849], [-1.251, 5.091, -3.849], [-3.772, 0.727, -3.85], [-5.029, 2.908, -3.853], [-1.252, 0.728, -3.849], [-2.513, 2.906, -3.852], [-2.511, -1.454, -3.85], [-5.036, -1.454, -2.313], [-1.259, 5.088, -2.313], [-3.777, 0.727, -2.313], [-5.036, 2.907, -2.313], [-1.259, 0.727, -2.313], [-2.518, 2.907, -2.313], [-2.518, -1.454, -2.313], [-3.777, -0.727, -1.799], [-5.036, 1.454, -1.799], [-2.518, 1.454, -1.799], [-3.777, 3.634, -1.799], [-5.036, -2.907, -1.799], [-1.259, 3.634, -1.799], [-1.259, -0.727, -1.799], [-3.777, -0.727, -0.257], [-5.036, 1.454, -0.257], [-2.518, 1.454, -0.257], [-3.777, 3.634, -0.257], [-5.036, -2.907, -0.257], [-1.259, 3.634, -0.257], [-1.259, -0.727, -0.257], [-2.518, 0.0, 0.257], [-3.777, 2.18, 0.257], [-1.259, 2.18, 0.257], [-2.518, 4.361, 0.257], [-3.777, -2.18, 0.257], [-5.036, 0.0, 0.257], [-1.259, 6.541, 0.257], [-2.518, 0.0, 1.799], [-3.777, 2.18, 1.799], [-1.259, 2.18, 1.799], [-2.518, 4.361, 1.799], [-3.777, -2.18, 1.799], [-5.036, 0.0, 1.799], [-1.259, 6.541, 1.799], [-1.259, 0.727, 2.313], [-2.518, 2.907, 2.313], [-5.036, -1.454, 2.313], [-1.259, 5.088, 2.313], [-2.518, -1.454, 2.313], [-3.777, 0.727, 2.313], [-5.036, 2.907, 2.313], [-1.261, 0.728, 3.849], [-2.517, 2.907, 3.849], [-5.034, -1.452, 3.851], [-1.26, 5.092, 3.849], [-2.517, -1.453, 3.853], [-3.778, 0.728, 3.849], [-5.033, 2.907, 3.85], [-5.034, 1.453, 4.366], [-2.52, 1.453, 4.365], [-3.776, -0.723, 4.365], [-5.035, -2.908, 4.362], [-1.26, -0.724, 4.367], [-3.773, 3.632, 4.365], [-1.26, 3.638, 4.365], [-5.037, 1.45, 5.904], [-5.038, -2.91, 5.901], [-2.521, 1.455, 5.904], [-3.773, -0.728, 5.904], [-3.777, 3.63, 5.904], [-1.259, -0.726, 5.906], [-1.257, 3.633, 5.905], [-3.773, -2.182, 6.416], [-1.264, 2.182, 6.417], [-1.259, 6.535, 6.417], [-3.781, 2.179, 6.423], [-2.518, 0.004, 6.423], [-5.032, -0.005, 6.422], [-2.518, 4.36, 6.424], [-3.772, -2.171, 7.949], [-6.292, 2.177, 7.948], [-1.265, 2.184, 7.949], [-3.782, 2.181, 7.966], [-5.034, -0.004, 7.968], [-2.511, 0.008, 7.969], [-2.52, 4.365, 7.97], [-5.038, 2.916, 8.446], [-5.042, -1.463, 8.448], [-1.248, 0.732, 8.448], [-3.776, 0.728, 8.477], [-2.536, 2.908, 8.495], [-2.508, -1.435, 8.501], [-1.251, 5.075, 8.504], [-5.052, 2.938, 9.865], [-5.05, -1.486, 9.866], [-1.221, 0.732, 9.867], [-2.521, 2.913, 9.87], [-2.516, -1.453, 9.876], [-1.264, 5.085, 9.88], [-3.774, 0.724, 9.926], [-5.033, -2.906, 10.806], [-3.662, 2.289, 11.342], [-2.48, -0.149, 11.344], [-5.183, 0.05, 11.344], [-2.519, 4.366, 12.472], [-5.916, 2.064, 12.975], [-1.55, 1.919, 12.977], [-3.862, -1.787, 12.977], [-3.775, 0.732, 13.611], [-0.922, 3.799, 14.411], [-3.808, 3.267, 14.41], [-1.567, -0.513, 14.412], [-5.035, -2.905, 15.168], [-5.354, 1.275, 15.851], [-2.519, 1.824, 15.848], [-3.462, -0.909, 15.852], [-2.518, 4.367, 16.583], [-4.712, 3.092, 17.331], [-1.267, 0.363, 17.326], [-5.357, -1.271, 17.31], [-3.785, 0.72, 18.039], [-2.848, -1.617, 18.77], [-1.232, 5.461, 18.744], [-2.218, 2.697, 18.75]]}, "structure_relaxed_in_r2scan": {"lattice_angstrom": [[-1.259, 6.541, 0.0], [-5.035, -4.361, 0.0], [1.473, 0.781, 35.32]], "species": ["Si", "Mo", "Mo", "Mo", "Si", "Mo", "Mo", "Mo", "Si", "O", "O", "O", "O", "O", "O", "O", "C", "C", "C", "C", "C", "C", "C", "C", "C", "C", "C", "C", "C", "C", "C", "C", "C", "C", "C", "C", "C", "C", "C", "C", "C", "C", "C", "C", "C", "C", "C", "C", "C", "C", "C", "C", "C", "C", "C", "C", "C", "C", "C", "C", "C", "C", "C", "C", "C", "C", "C", "C", "C", "C", "C", "C", "C", "C", "C", "C", "C", "C", "C", "C", "C", "C", "C", "C", "C", "C", "C", "C", "C", "C", "C", "C", "C", "C", "C", "C", "C", "C", "C", "C", "C", "C", "C", "C", "C", "C", "C", "C", "C", "C", "C", "C", "C", "C", "C", "C", "C", "C", "C", "C", "C", "C", "C", "C", "C", "C", "C", "C", "C", "C", "C", "C", "C", "C", "C", "C", "C", "C", "C", "C", "C", "C", "C", "C", "C", "C", "C", "C", "C", "C", "C", "C", "C", "C", "C", "C", "O", "O", "O", "O", "O", "O", "O", "Si", "Mo", "Mo", "Mo", "Si", "Mo", "Mo", "Mo", "Si", "Mo", "Mo", "Mo", "Si", "Mo", "Mo", "Mo", "Si", "Mo", "Mo", "Mo", "Si", "Mo", "Mo", "Mo"], "cartesian_positions_angstrom": [[-1.436, 0.68, -15.741], [-3.641, -0.475, -15.055], [-1.348, 3.134, -15.041], [-5.578, 1.554, -15.024], [-3.903, 3.615, -14.532], [-1.407, -0.86, -13.459], [-2.909, 1.392, -13.443], [-4.899, -2.931, -13.397], [-1.108, 3.693, -12.761], [-0.025, -0.022, -11.963], [-2.535, 0.009, -11.96], [-3.769, -2.177, -11.958], [-3.812, 2.202, -11.932], [-2.48, 4.305, -11.927], [-1.261, 2.21, -11.899], [-4.982, 0.024, -11.883], [-3.778, -2.192, -10.579], [-0.003, 0.005, -10.561], [-2.51, 0.004, -10.561], [-3.772, 2.171, -10.562], [-2.504, 4.365, -10.511], [-5.023, 0.002, -10.502], [-1.25, 2.184, -10.48], [-2.512, -1.455, -10.046], [-5.034, 2.905, -10.038], [-1.255, 0.725, -10.016], [-3.765, 0.724, -10.015], [-1.252, 5.094, -10.003], [-2.517, 2.908, -10.005], [-5.023, -1.457, -9.995], [-5.029, 2.906, -8.485], [-2.518, -1.452, -8.487], [-3.766, 0.734, -8.472], [-1.259, 5.097, -8.466], [-5.026, -1.458, -8.462], [-2.513, 2.912, -8.469], [-1.253, 0.725, -8.471], [-5.032, 1.456, -7.962], [-1.261, -0.727, -7.959], [-3.772, 3.637, -7.968], [-3.769, -0.722, -7.961], [-1.251, 3.639, -7.956], [-5.026, -2.913, -7.959], [-2.509, 1.457, -7.959], [-1.255, -0.72, -6.419], [-5.024, 1.46, -6.421], [-3.769, -0.72, -6.418], [-1.253, 3.647, -6.418], [-3.774, 3.642, -6.424], [-5.028, -2.907, -6.418], [-2.505, 1.462, -6.419], [-3.771, -2.174, -5.907], [-6.286, 2.182, -5.909], [-3.766, 2.188, -5.909], [-5.027, 0.008, -5.907], [-2.514, 4.369, -5.91], [-1.247, 2.193, -5.908], [-2.511, 0.007, -5.908], [-3.77, -2.177, -4.365], [-2.51, 4.365, -4.369], [-5.023, 0.004, -4.366], [-5.028, -4.359, -4.368], [-3.773, 2.183, -4.367], [-1.252, 2.189, -4.367], [-2.505, 0.002, -4.367], [-5.027, -1.449, -3.853], [-1.248, 5.089, -3.856], [-3.763, 0.728, -3.854], [-5.03, 2.912, -3.853], [-1.248, 0.734, -3.854], [-2.513, 2.912, -3.855], [-2.51, -1.452, -3.854], [-5.036, -1.454, -2.313], [-1.259, 5.088, -2.313], [-3.777, 0.727, -2.313], [-5.036, 2.907, -2.313], [-1.259, 0.727, -2.313], [-2.518, 2.907, -2.313], [-2.518, -1.454, -2.313], [-3.777, -0.727, -1.799], [-5.036, 1.454, -1.799], [-2.518, 1.454, -1.799], [-3.777, 3.634, -1.799], [-5.036, -2.907, -1.799], [-1.259, 3.634, -1.799], [-1.259, -0.727, -1.799], [-3.777, -0.727, -0.257], [-5.036, 1.454, -0.257], [-2.518, 1.454, -0.257], [-3.777, 3.634, -0.257], [-5.036, -2.907, -0.257], [-1.259, 3.634, -0.257], [-1.259, -0.727, -0.257], [-2.518, 0.0, 0.257], [-3.777, 2.18, 0.257], [-1.259, 2.18, 0.257], [-2.518, 4.361, 0.257], [-3.777, -2.18, 0.257], [-5.036, 0.0, 0.257], [-1.259, 6.541, 0.257], [-2.518, 0.0, 1.799], [-3.777, 2.18, 1.799], [-1.259, 2.18, 1.799], [-2.518, 4.361, 1.799], [-3.777, -2.18, 1.799], [-5.036, 0.0, 1.799], [-1.259, 6.541, 1.799], [-1.259, 0.727, 2.313], [-2.518, 2.907, 2.313], [-5.036, -1.454, 2.313], [-1.259, 5.088, 2.313], [-2.518, -1.454, 2.313], [-3.777, 0.727, 2.313], [-5.036, 2.907, 2.313], [-1.258, 0.724, 3.856], [-2.518, 2.902, 3.854], [-5.034, -1.451, 3.858], [-1.258, 5.09, 3.853], [-2.52, -1.454, 3.854], [-3.777, 0.729, 3.851], [-5.034, 2.907, 3.857], [-5.034, 1.45, 4.37], [-2.518, 1.451, 4.37], [-3.773, -0.722, 4.373], [-5.035, -2.908, 4.375], [-1.26, -0.731, 4.372], [-3.771, 3.633, 4.371], [-1.262, 3.637, 4.368], [-5.035, 1.453, 5.91], [-5.033, -2.908, 5.916], [-2.518, 1.457, 5.911], [-3.773, -0.726, 5.914], [-3.771, 3.638, 5.914], [-1.255, -0.729, 5.915], [-1.259, 3.634, 5.911], [-3.771, -2.178, 6.426], [-1.261, 2.181, 6.425], [-1.255, 6.537, 6.429], [-3.78, 2.18, 6.428], [-2.514, 0.005, 6.428], [-5.031, -0.001, 6.43], [-2.514, 4.361, 6.442], [-3.761, -2.164, 7.964], [-6.288, 2.178, 7.967], [-1.262, 2.192, 7.962], [-3.775, 2.191, 7.978], [-5.029, 0.002, 7.98], [-2.508, 0.01, 7.978], [-2.512, 4.371, 7.982], [-5.036, 2.925, 8.458], [-5.033, -1.457, 8.462], [-1.244, 0.736, 8.461], [-3.769, 0.734, 8.484], [-2.532, 2.918, 8.516], [-2.499, -1.429, 8.521], [-1.242, 5.076, 8.521], [-5.057, 2.946, 9.872], [-5.04, -1.486, 9.874], [-1.21, 0.74, 9.873], [-2.542, 2.927, 9.88], [-2.496, -1.43, 9.884], [-1.244, 5.067, 9.885], [-3.766, 0.734, 9.935], [-5.032, -2.901, 10.814], [-3.654, 2.289, 11.373], [-2.487, -0.139, 11.371], [-5.155, 0.066, 11.364], [-2.509, 4.372, 12.476], [-5.901, 2.054, 13.007], [-1.525, 1.91, 13.011], [-3.825, -1.768, 13.035], [-3.738, 0.736, 13.663], [-0.895, 3.81, 14.443], [-3.768, 3.268, 14.442], [-1.522, -0.536, 14.492], [-5.006, -2.9, 15.208], [-5.333, 1.278, 15.901], [-2.475, 1.811, 15.906], [-3.436, -0.909, 15.875], [-2.49, 4.361, 16.632], [-4.683, 3.092, 17.387], [-1.24, 0.367, 17.379], [-5.324, -1.251, 17.394], [-3.754, 0.73, 18.098], [-2.8, -1.611, 18.826], [-1.19, 5.466, 18.828], [-2.196, 2.73, 18.786]]}}], "notes_on_the_results": {"notes": ["the search could add or remove atoms at the chemical potentials given, as if from a reservoir, and the interface energy includes what that gained; had the two crystals been their only source, with pure elements left over, the same cells would give −3.55 J/m², or less if those elements reacted in turn"]}, "run_times": ["structure search with the learned potential PET-MAD, 2 runs (187 atoms): 1,414 to 1,454 s each on 16 vCPUs (AMD EPYC).", "r²SCAN relaxation in our DFT code, 2 runs (187 atoms): 179 to 337 s each on 16 vCPUs (Intel Xeon).", "r²SCAN single point in our DFT code, 2 runs (187 atoms): 1,161 to 1,428 s each on 16 vCPUs (Intel Xeon)."]}